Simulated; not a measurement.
{"series": "On surfaces of HfO₂ that end in a halide, a metal atom takes 1 C₂H₅ in exchange for the surface's halide", "what_changes": "the face or the site", "about": "These values are gathered from the members' own records, and the series may have further members that aren't given here. A pair of members is compared in the methods that have both. The methods disagree on it if two put it in opposite orders, each by more than any stated margin, and it's otherwise too close to tell if one is within that margin. Signs are counted likewise. A percentage is null where the mean size is within the margin. Agreement between methods doesn't show that they're right.", "quantities": [{"quantity": "the energy to take up the last ligand from its acid, in eV", "methods_and_checks": ["A model of a step in thermal atomic layer etching. Materials and reagents are varied systematically, so this pair needn't be a known or workable etch. Each value is the energy of its equation's right side less the left, so a large positive one is a very unfavourable step. What isn't in square brackets is a gas. Each gas is the one written molecule, though some would condense or form dimers, as those of Al and Ga do strongly. Plane-wave PAW DFT, with no zero-point terms. Learned potentials proposed the structures, r²SCAN+rVV10 converged them, and any other method is a single point on those. RPBE has no dispersion term, so can put a state that dispersion binds, as it does a large adsorbed molecule, far too high. This sort missed our check against the temperatures at which chlorosilanes and TiCl₄ begin to etch fluoride powders, which tests only an order. Over 17 cases, the energy of an atom's whole removal from one flat face in r²SCAN+rVV10 put 28 of 38 like pairs (74%) in the measured order, where the mark was 75% and chance gives 50%. Those cases rest on seven slabs, and no other ligand or sort of surface was tested. With two or more ligands on the atom, one search alone can miss a far lower form. "], "members": [{"member": "amorphous HfO₂ with 6.7 F per nm²", "note": "[surface] + C₂H₆ → [Hf with 1 C₂H₅] + HF. It starts from a rebuilt surface, 0.21 eV below the prepared one in r²SCAN+rVV10, in which the Hf atom has 5 F and 1 O as neighbours. An O and an F beside that atom have traded sites. The whole face can rebuild to a lower form. Its own record lists a doubt.", "r²SCAN+rVV10": 2.41, "rev-vdW-DF2": 2.35, "RPBE": 2.48, "ωB97M-V": 2.34}, {"member": "chlorinated monoclinic HfO₂(-111), with 9.2 Cl per nm²", "note": "[surface] + C₂H₆ → [Hf with 1 C₂H₅] + HCl. It starts from a rebuilt surface, 0.76 eV below the prepared one in r²SCAN+rVV10, in which the Hf atom has already come out onto the surface, 3.2 Å from its site, and has 5 Cl and 1 O as neighbours. Some O and Cl have also changed sites. Its own record lists a doubt.", "r²SCAN+rVV10": 2.01, "HSE06-D3(BJ)": 1.97, "rev-vdW-DF2": 1.96, "RPBE": 2.09, "ωB97M-V": 1.94}, {"member": "fluorinated monoclinic HfO₂(-111), with 18.3 F per nm²", "note": "[surface] + C₂H₆ → [Hf with 1 C₂H₅] + HF. It starts from a rebuilt surface, 1.19 eV below the prepared one in r²SCAN+rVV10, in which the Hf atom has already come out onto the surface, 6.3 Å from its site, and has 6 F as neighbours. An O and an F have also traded sites 8 Å from that atom, which gives 0.2 eV of that gain. With 1 C₂H₅, 1 of the surface's own O has changed site. That state's energy includes this, on which the methods can differ much. With 1 C₂H₅, the Hf atom has moved 6.4 Å from its place in the rebuilt surface. The whole face can rebuild to a lower form. Its own record lists a doubt.", "r²SCAN+rVV10": 2.34, "HSE06-D3(BJ)": 2.36, "rev-vdW-DF2": 2.56, "ωB97M-V": 2.3}]}, {"quantity": "the energy for the atom to leave with its ligands, in eV", "methods_and_checks": ["A model of a step in thermal atomic layer etching. Materials and reagents are varied systematically, so this pair needn't be a known or workable etch. Each value is the energy of its equation's right side less the left, so a large positive one is a very unfavourable step. What isn't in square brackets is a gas. Each gas is the one written molecule, though some would condense or form dimers, as those of Al and Ga do strongly. Plane-wave PAW DFT, with no zero-point terms. Learned potentials proposed the structures, r²SCAN+rVV10 converged them, and any other method is a single point on those. RPBE has no dispersion term, so can put a state that dispersion binds, as it does a large adsorbed molecule, far too high. This sort missed our check against the temperatures at which chlorosilanes and TiCl₄ begin to etch fluoride powders, which tests only an order. Over 17 cases, the energy of an atom's whole removal from one flat face in r²SCAN+rVV10 put 28 of 38 like pairs (74%) in the measured order, where the mark was 75% and chance gives 50%. Those cases rest on seven slabs, and no other ligand or sort of surface was tested. With two or more ligands on the atom, one search alone can miss a far lower form. "], "members": [{"member": "amorphous HfO₂ with 6.7 F per nm²", "note": "[Hf with 1 C₂H₅] → [vacancy] + HfF₃(C₂H₅). It starts from a rebuilt surface, 0.21 eV below the prepared one in r²SCAN+rVV10, in which the Hf atom has 5 F and 1 O as neighbours. An O and an F beside that atom have traded sites. Around the vacancy, 1 of the surface's own O has changed site. That state's energy includes this, on which the methods can differ much. The whole face can rebuild to a lower form. Its own record lists a doubt.", "r²SCAN+rVV10": 4.47, "HSE06-D3(BJ)": 4.24, "rev-vdW-DF2": 3.56, "RPBE": 1.8, "ωB97M-V": 4.62}, {"member": "chlorinated monoclinic HfO₂(-111), with 9.2 Cl per nm²", "note": "[Hf with 1 C₂H₅] → [vacancy] + HfCl₃(C₂H₅). It starts from a rebuilt surface, 0.76 eV below the prepared one in r²SCAN+rVV10, in which the Hf atom has already come out onto the surface, 3.2 Å from its site, and has 5 Cl and 1 O as neighbours. Some O and Cl have also changed sites. Around the vacancy, 1 of the surface's own O has changed site. That state's energy includes this, on which the methods can differ much. Its own record lists a doubt.", "r²SCAN+rVV10": 2.4, "HSE06-D3(BJ)": 2.64, "rev-vdW-DF2": 1.95, "RPBE": 0.04, "ωB97M-V": 2.65}, {"member": "fluorinated monoclinic HfO₂(-111), with 18.3 F per nm²", "note": "[Hf with 1 C₂H₅] → [vacancy] + HfF₃(C₂H₅). It starts from a rebuilt surface, 1.19 eV below the prepared one in r²SCAN+rVV10, in which the Hf atom has already come out onto the surface, 6.3 Å from its site, and has 6 F as neighbours. An O and an F have also traded sites 8 Å from that atom, which gives 0.2 eV of that gain. With 1 C₂H₅, 1 of the surface's own O has changed site. That state's energy includes this, on which the methods can differ much. With 1 C₂H₅, the Hf atom has moved 6.4 Å from its place in the rebuilt surface. The whole face can rebuild to a lower form. Its own record lists a doubt.", "r²SCAN+rVV10": 2.79, "HSE06-D3(BJ)": 2.46, "rev-vdW-DF2": 1.9, "RPBE": -0.2, "ωB97M-V": 2.87}], "agreement": {"margin": 0.03, "all methods but RPBE": {"on_each_member's_sign": {"agree": 3, "disagree": 0}, "on_each_pair's_order": {"agree": 2, "disagree": 1}}, "all methods": {"on_each_member's_sign": {"agree": 2, "disagree": 1}, "on_each_pair's_order": {"agree": 2, "disagree": 1}}, "HSE06-D3(BJ) against r²SCAN+rVV10": {"on_each_member's_sign": {"agree": 3, "disagree": 0}, "on_each_pair's_order": {"agree": 2, "disagree": 1}, "mean_difference": -0.107, "mean_absolute_difference_as_percent_of_the_mean_size": 8.3, "mean_absolute_difference_in_changes_between_members_as_percent_of_their_mean_size": 27.5}, "rev-vdW-DF2 against r²SCAN+rVV10": {"on_each_member's_sign": {"agree": 3, "disagree": 0}, "on_each_pair's_order": {"agree": 2, "disagree": 1}, "mean_difference": -0.75, "mean_absolute_difference_as_percent_of_the_mean_size": 23.3, "mean_absolute_difference_in_changes_between_members_as_percent_of_their_mean_size": 22.2}, "ωB97M-V against r²SCAN+rVV10": {"on_each_member's_sign": {"agree": 3, "disagree": 0}, "on_each_pair's_order": {"agree": 3, "disagree": 0}, "mean_difference": 0.16, "mean_absolute_difference_as_percent_of_the_mean_size": 5.0, "mean_absolute_difference_in_changes_between_members_as_percent_of_their_mean_size": 8.2}, "RPBE against r²SCAN+rVV10": {"on_each_member's_sign": {"agree": 2, "disagree": 1}, "on_each_pair's_order": {"agree": 2, "disagree": 1}, "mean_difference": -2.67, "mean_absolute_difference_as_percent_of_the_mean_size": 83.0, "mean_absolute_difference_in_changes_between_members_as_percent_of_their_mean_size": 30.4}}}, {"quantity": "the energy of the whole removal from this site, in eV", "methods_and_checks": ["A model of a step in thermal atomic layer etching. Materials and reagents are varied systematically, so this pair needn't be a known or workable etch. Each value is the energy of its equation's right side less the left, so a large positive one is a very unfavourable step. What isn't in square brackets is a gas. Each gas is the one written molecule, though some would condense or form dimers, as those of Al and Ga do strongly. Plane-wave PAW DFT, with no zero-point terms. Learned potentials proposed the structures, r²SCAN+rVV10 converged them, and any other method is a single point on those. RPBE has no dispersion term, so can put a state that dispersion binds, as it does a large adsorbed molecule, far too high. This sort missed our check against the temperatures at which chlorosilanes and TiCl₄ begin to etch fluoride powders, which tests only an order. Over 17 cases, the energy of an atom's whole removal from one flat face in r²SCAN+rVV10 put 28 of 38 like pairs (74%) in the measured order, where the mark was 75% and chance gives 50%. Those cases rest on seven slabs, and no other ligand or sort of surface was tested. With two or more ligands on the atom, one search alone can miss a far lower form. "], "members": [{"member": "amorphous HfO₂ with 6.7 F per nm²", "note": "[surface] + C₂H₆ → [vacancy] + HfF₃(C₂H₅) + HF. It starts from a rebuilt surface, 0.21 eV below the prepared one in r²SCAN+rVV10, in which the Hf atom has 5 F and 1 O as neighbours. An O and an F beside that atom have traded sites. Around the vacancy, 1 of the surface's own O has changed site. That state's energy includes this, on which the methods can differ much. The whole face can rebuild to a lower form. Its own record lists a doubt.", "r²SCAN+rVV10": 6.88, "HSE06-D3(BJ)": 6.5, "rev-vdW-DF2": 5.9, "RPBE": 4.28, "ωB97M-V": 6.96}, {"member": "chlorinated monoclinic HfO₂(-111), with 9.2 Cl per nm²", "note": "[surface] + C₂H₆ → [vacancy] + HfCl₃(C₂H₅) + HCl. It starts from a rebuilt surface, 0.76 eV below the prepared one in r²SCAN+rVV10, in which the Hf atom has already come out onto the surface, 3.2 Å from its site, and has 5 Cl and 1 O as neighbours. Some O and Cl have also changed sites. Around the vacancy, 1 of the surface's own O has changed site. That state's energy includes this, on which the methods can differ much. Its own record lists a doubt.", "r²SCAN+rVV10": 4.41, "HSE06-D3(BJ)": 4.61, "rev-vdW-DF2": 3.91, "RPBE": 2.13, "ωB97M-V": 4.6}, {"member": "fluorinated monoclinic HfO₂(-111), with 18.3 F per nm²", "note": "[surface] + C₂H₆ → [vacancy] + HfF₃(C₂H₅) + HF. It starts from a rebuilt surface, 1.19 eV below the prepared one in r²SCAN+rVV10, in which the Hf atom has already come out onto the surface, 6.3 Å from its site, and has 6 F as neighbours. An O and an F have also traded sites 8 Å from that atom, which gives 0.2 eV of that gain. The whole face can rebuild to a lower form. Its own record lists a doubt.", "r²SCAN+rVV10": 5.13, "HSE06-D3(BJ)": 4.82, "rev-vdW-DF2": 4.46, "RPBE": 3.34, "ωB97M-V": 5.16}], "agreement": {"margin": 0.03, "all methods but RPBE": {"on_each_member's_sign": {"agree": 3, "disagree": 0}, "on_each_pair's_order": {"agree": 3, "disagree": 0}}, "all methods": {"on_each_member's_sign": {"agree": 3, "disagree": 0}, "on_each_pair's_order": {"agree": 3, "disagree": 0}}, "HSE06-D3(BJ) against r²SCAN+rVV10": {"on_each_member's_sign": {"agree": 3, "disagree": 0}, "on_each_pair's_order": {"agree": 3, "disagree": 0}, "mean_difference": -0.163, "mean_absolute_difference_as_percent_of_the_mean_size": 5.4, "mean_absolute_difference_in_changes_between_members_as_percent_of_their_mean_size": 23.5}, "rev-vdW-DF2 against r²SCAN+rVV10": {"on_each_member's_sign": {"agree": 3, "disagree": 0}, "on_each_pair's_order": {"agree": 3, "disagree": 0}, "mean_difference": -0.717, "mean_absolute_difference_as_percent_of_the_mean_size": 13.1, "mean_absolute_difference_in_changes_between_members_as_percent_of_their_mean_size": 19.4}, "ωB97M-V against r²SCAN+rVV10": {"on_each_member's_sign": {"agree": 3, "disagree": 0}, "on_each_pair's_order": {"agree": 3, "disagree": 0}, "mean_difference": 0.1, "mean_absolute_difference_as_percent_of_the_mean_size": 1.8, "mean_absolute_difference_in_changes_between_members_as_percent_of_their_mean_size": 6.5}, "RPBE against r²SCAN+rVV10": {"on_each_member's_sign": {"agree": 3, "disagree": 0}, "on_each_pair's_order": {"agree": 3, "disagree": 0}, "mean_difference": -2.22, "mean_absolute_difference_as_percent_of_the_mean_size": 40.6, "mean_absolute_difference_in_changes_between_members_as_percent_of_their_mean_size": 32.8}}}, {"quantity": "the energy to take up the last ligand from another reagent, in eV", "methods_and_checks": ["A model of a step in thermal atomic layer etching. Materials and reagents are varied systematically, so this pair needn't be a known or workable etch. Each value is the energy of its equation's right side less the left, so a large positive one is a very unfavourable step. What isn't in square brackets is a gas. Each gas is the one written molecule, though some would condense or form dimers, as those of Al and Ga do strongly. Plane-wave PAW DFT, with no zero-point terms. Learned potentials proposed the structures, r²SCAN+rVV10 converged them, and any other method is a single point on those. RPBE has no dispersion term, so can put a state that dispersion binds, as it does a large adsorbed molecule, far too high. This sort missed our check against the temperatures at which chlorosilanes and TiCl₄ begin to etch fluoride powders, which tests only an order. Over 17 cases, the energy of an atom's whole removal from one flat face in r²SCAN+rVV10 put 28 of 38 like pairs (74%) in the measured order, where the mark was 75% and chance gives 50%. Those cases rest on seven slabs, and no other ligand or sort of surface was tested. With two or more ligands on the atom, one search alone can miss a far lower form. "], "members": [{"member": "amorphous HfO₂ with 6.7 F per nm²", "note": "[surface] + Zn(C₂H₅)₂ → [Hf with 1 C₂H₅] + ZnF(C₂H₅). It starts from a rebuilt surface, 0.21 eV below the prepared one in r²SCAN+rVV10, in which the Hf atom has 5 F and 1 O as neighbours. An O and an F beside that atom have traded sites. The whole face can rebuild to a lower form. Its own record lists a doubt.", "r²SCAN+rVV10": 1.09, "HSE06-D3(BJ)": 1.04, "rev-vdW-DF2": 1.08, "RPBE": 1.2, "ωB97M-V": 1.07}, {"member": "fluorinated monoclinic HfO₂(-111), with 18.3 F per nm²", "note": "[surface] + Zn(C₂H₅)₂ → [Hf with 1 C₂H₅] + ZnF(C₂H₅). It starts from a rebuilt surface, 1.19 eV below the prepared one in r²SCAN+rVV10, in which the Hf atom has already come out onto the surface, 6.3 Å from its site, and has 6 F as neighbours. An O and an F have also traded sites 8 Å from that atom, which gives 0.2 eV of that gain. With 1 C₂H₅, 1 of the surface's own O has changed site. That state's energy includes this, on which the methods can differ much. With 1 C₂H₅, the Hf atom has moved 6.4 Å from its place in the rebuilt surface. The whole face can rebuild to a lower form. Its own record lists a doubt.", "r²SCAN+rVV10": 1.02, "HSE06-D3(BJ)": 1.15, "rev-vdW-DF2": 1.3, "ωB97M-V": 1.04}]}, {"quantity": "the energy of the whole removal from this site by that reagent, in eV", "methods_and_checks": ["A model of a step in thermal atomic layer etching. Materials and reagents are varied systematically, so this pair needn't be a known or workable etch. Each value is the energy of its equation's right side less the left, so a large positive one is a very unfavourable step. What isn't in square brackets is a gas. Each gas is the one written molecule, though some would condense or form dimers, as those of Al and Ga do strongly. Plane-wave PAW DFT, with no zero-point terms. Learned potentials proposed the structures, r²SCAN+rVV10 converged them, and any other method is a single point on those. RPBE has no dispersion term, so can put a state that dispersion binds, as it does a large adsorbed molecule, far too high. This sort missed our check against the temperatures at which chlorosilanes and TiCl₄ begin to etch fluoride powders, which tests only an order. Over 17 cases, the energy of an atom's whole removal from one flat face in r²SCAN+rVV10 put 28 of 38 like pairs (74%) in the measured order, where the mark was 75% and chance gives 50%. Those cases rest on seven slabs, and no other ligand or sort of surface was tested. With two or more ligands on the atom, one search alone can miss a far lower form. "], "members": [{"member": "amorphous HfO₂ with 6.7 F per nm²", "note": "[surface] + Zn(C₂H₅)₂ → [vacancy] + HfF₃(C₂H₅) + ZnF(C₂H₅). It starts from a rebuilt surface, 0.21 eV below the prepared one in r²SCAN+rVV10, in which the Hf atom has 5 F and 1 O as neighbours. An O and an F beside that atom have traded sites. Around the vacancy, 1 of the surface's own O has changed site. That state's energy includes this, on which the methods can differ much. The whole face can rebuild to a lower form. Its own record lists a doubt.", "r²SCAN+rVV10": 5.56, "HSE06-D3(BJ)": 5.28, "rev-vdW-DF2": 4.64, "RPBE": 3.0, "ωB97M-V": 5.7}, {"member": "fluorinated monoclinic HfO₂(-111), with 18.3 F per nm²", "note": "[surface] + Zn(C₂H₅)₂ → [vacancy] + HfF₃(C₂H₅) + ZnF(C₂H₅). It starts from a rebuilt surface, 1.19 eV below the prepared one in r²SCAN+rVV10, in which the Hf atom has already come out onto the surface, 6.3 Å from its site, and has 6 F as neighbours. An O and an F have also traded sites 8 Å from that atom, which gives 0.2 eV of that gain. The whole face can rebuild to a lower form. Its own record lists a doubt.", "r²SCAN+rVV10": 3.81, "HSE06-D3(BJ)": 3.6, "rev-vdW-DF2": 3.19, "RPBE": 2.06, "ωB97M-V": 3.9}], "agreement": {"margin": 0.03, "all methods but RPBE": {"on_each_member's_sign": {"agree": 2, "disagree": 0}, "on_each_pair's_order": {"agree": 1, "disagree": 0}}, "all methods": {"on_each_member's_sign": {"agree": 2, "disagree": 0}, "on_each_pair's_order": {"agree": 1, "disagree": 0}}, "HSE06-D3(BJ) against r²SCAN+rVV10": {"on_each_member's_sign": {"agree": 2, "disagree": 0}, "on_each_pair's_order": {"agree": 1, "disagree": 0}, "mean_difference": -0.245, "mean_absolute_difference_as_percent_of_the_mean_size": 5.2, "mean_absolute_difference_in_changes_between_members_as_percent_of_their_mean_size": 4.0}, "rev-vdW-DF2 against r²SCAN+rVV10": {"on_each_member's_sign": {"agree": 2, "disagree": 0}, "on_each_pair's_order": {"agree": 1, "disagree": 0}, "mean_difference": -0.77, "mean_absolute_difference_as_percent_of_the_mean_size": 16.4, "mean_absolute_difference_in_changes_between_members_as_percent_of_their_mean_size": 17.1}, "ωB97M-V against r²SCAN+rVV10": {"on_each_member's_sign": {"agree": 2, "disagree": 0}, "on_each_pair's_order": {"agree": 1, "disagree": 0}, "mean_difference": 0.115, "mean_absolute_difference_as_percent_of_the_mean_size": 2.5, "mean_absolute_difference_in_changes_between_members_as_percent_of_their_mean_size": 2.9}, "RPBE against r²SCAN+rVV10": {"on_each_member's_sign": {"agree": 2, "disagree": 0}, "on_each_pair's_order": {"agree": 1, "disagree": 0}, "mean_difference": -2.15, "mean_absolute_difference_as_percent_of_the_mean_size": 46.0, "mean_absolute_difference_in_changes_between_members_as_percent_of_their_mean_size": 46.3}}}]}